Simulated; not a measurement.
{"formula": "CaSnF6", "space_group": "R-3", "property": "Seebeck coefficient against doping and temperature", "of": {"carriers": "holes"}, "method": {"name": "Boltzmann equation at a constant relaxation time, on r²SCAN's bands with spin–orbit coupling", "program": "The DFT code and BoltzTraP2 26.3.1", "known_error": "In our only tests with gaps over 1 eV in r²SCAN, on three oxides and TiCoSb, whose gaps reach 2.2 eV, it fell short of all 14 measured coefficients, typically by a third."}, "notes": ["BoltzTraP2 interpolated the bands from 88 k-points that symmetry leaves distinct, and misses further points near the edges by about 1 meV.", "Each mass is that of one parabolic band with as many holes and the same conductivity or Seebeck coefficient.", "The values without an axis are for grains of all orientations side by side.", "While one sign of carrier conducts, the coefficient depends on how the relaxation time changes with energy, and not on its length. The second set of values has scattering in proportion to the density of states, which in doped crystals missed measurements by more, nearly always falling short, and sometimes had the wrong sign.", "Doping only moves the Fermi level in the static crystal's bands, which is crude at 10²¹ per cm³. Phonon drag and polarons are left out, and whether the crystal can be so doped or so heated isn't calculated.", "The remaining notes are on the crystal's structure and ground state.", "The gap of a halide in r²SCAN is typically 25 to 35% too narrow, by our tests."], "caution": "Some of these results are doubtful; see the notes after them.", "values": {"net_doping_per_cm3": [1e+18, 1e+19, 1e+20, 1e+21], "seebeck_coefficient_microvolt_per_K": {"300 K": [878, 679, 481, 284], "600 K": [933, 735, 536, 338], "900 K": [951, 753, 555, 356]}, "seebeck_coefficient_with_scattering_by_density_of_states_microvolt_per_K": {"300 K": [826, 628, 431, 244], "600 K": [944, 745, 547, 352], "900 K": [972, 774, 576, 377]}, "seebeck_coefficient_by_axis_microvolt_per_K": {"a": {"300 K": [884, 685, 487, 289], "600 K": [935, 737, 539, 340], "900 K": [953, 755, 556, 357]}, "c": {"300 K": [868, 670, 471, 275], "600 K": [929, 731, 532, 334], "900 K": [948, 750, 552, 353]}}, "conductivity_over_relaxation_time_1e18_per_ohm_m_s": {"300 K": [0.0015, 0.015, 0.15, 1.5], "600 K": [0.0012, 0.012, 0.12, 1.1], "900 K": [0.00097, 0.0097, 0.097, 0.96]}, "conductivity_over_relaxation_time_by_axis_1e18_per_ohm_m_s": {"a": {"300 K": [0.0014, 0.014, 0.14, 1.4], "600 K": [0.0011, 0.011, 0.11, 1.1], "900 K": [0.00095, 0.0095, 0.095, 0.94]}, "c": {"300 K": [0.0017, 0.017, 0.17, 1.6], "600 K": [0.0012, 0.012, 0.12, 1.2], "900 K": [0.001, 0.01, 0.1, 1.0]}}, "fermi_level_below_the_valence_band_top_eV": {"300 K": [-0.2, -0.14, -0.08, -0.02], "600 K": [-0.46, -0.34, -0.22, -0.1], "900 K": [-0.73, -0.55, -0.37, -0.19]}, "conductivity_mass_in_electron_masses": {"300 K": [19, 19, 19, 19], "600 K": [24, 24, 24, 25], "900 K": [29, 29, 29, 29]}, "seebeck_mass_in_electron_masses": {"300 K": [20, 20, 20, 19], "600 K": [15, 15, 15, 15], "900 K": [12, 12, 12, 11]}, "highest_power_factor_over_relaxation_time_1e10_W_per_m_K2_s": {"300 K": 12, "600 K": 13, "900 K": 12}, "doping_at_that_power_factor_per_cm3": {"300 K": 1e+21, "600 K": 1e+21, "900 K": 1e+21}, "seebeck_coefficient_at_that_power_factor_microvolt_per_K": {"300 K": 284, "600 K": 338, "900 K": 356}, "gap_of_these_bands_eV": 6.69}, "structure": {"cell": {"a": 5.678, "c": 14.707}, "sites": [["Ca", "3a", 0, 0, 0], ["Sn", "3b", 0, 0, 0.5], ["F", "18f", 0.0237, 0.4214, 0.2442]], "relaxed_in": "r²SCAN", "starting_structure": "a calculated one from the Materials Project"}, "ground_state": {"method": "r²SCAN", "program": "dft", "energy_above_hull_meV_per_atom": 0, "magnetic_order": "none"}, "notes_on_the_results": {"notes": ["The holes are so heavy that they may hop rather than move in bands, which the calculation assumes.", "The bands have a gap of 6.69 eV, against a gap of 6.70 eV without spin–orbit coupling.", "Within 0.3 eV of their top, the valence bands have maxima at Γ (one valley), at Γ (one valley, 0.02 eV lower) and at the zone-boundary point k = (0.5, 0, 0.5) (one valley, 0.12 eV lower). Here k is in the reciprocal axes of the conventional cell. Valleys with a barrier of under 15 meV between them count as one.", "The highest power factor is sought among the dopings of 10¹⁷ to 10²¹ per cm³ that give the coefficient the carriers' own sign, and leave the Fermi level within 0.5 eV of the gap. At 300, 600 and 900 K it is still rising at one of those limits."]}, "run_times": {"this_property": ["r²SCAN+SOC single point with band energies, 2 runs (8 atoms, 4×4×4 k-mesh): 7 s (bands at 60 k-points) and 8 s (bands at 52 k-points) on 16 vCPUs (AMD EPYC).", "BoltzTraP2, band interpolation and Boltzmann transport (8 atoms, 14 bands, 88 irreducible k-points): 6 s on 4 vCPUs (AMD EPYC).", "BoltzTraP2, band interpolation and search for valleys (8 atoms, 14 bands, 88 irreducible k-points): 2 s on 4 vCPUs (AMD EPYC).", "Together these used 4.5 vCPU-minutes."]}}